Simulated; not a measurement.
{"formula": "Sr2GdSbO6", "space_group": "P2_1/c", "property": "relaxed structure and formation energy", "method": {"name": "r²SCAN", "program": "dft", "known_error": "On oxides and halides in our tests, it missed measured formation enthalpies by 0.07 eV per atom and volumes by 1% on average. Its competing phases and elements may have used any of our builds. Put on one zero, their energies agreed within 0.13 meV per atom in nine of ten, but about one magnetic run in fifty ended in another state."}, "notes": ["A learned potential took the relaxation's first steps, and DFT finished it. No distortion of lower symmetry was looked for, except any that an order of spins or orbitals brings, so the crystal may be unstable against one.", "The values with spin–orbit coupling rest on a further run, with no atom moved and the spins started along c. All the others leave it out.", "The hull is built from a list of measured and predicted phases of these elements, in the same method. Most of those were relaxed by a learned potential and then loosely by DFT, which in a few left the potential's cell as it was.", "A label such as O1 counts that element's sites, in the structure's order.", "The gap in r²SCAN is typically 20 to 30% too narrow, by our tests.", "r²SCAN can choose the wrong magnetic order, or give one to a crystal that really has none."], "caution": "Some of these results are doubtful; see the notes after them.", "values": {"formation_energy_eV_per_atom": -2.894, "energy_above_hull_meV_per_atom": 0, "cohesive_energy_eV_per_atom": 5.61, "band_gap_eV": 4.53, "gap_is_direct": false, "least_direct_gap_eV": 4.76, "density_g_per_cm3": 6.37, "volume_Å3_per_atom": 14.33, "magnetic_order": "antiferromagnetic", "kind_of_order_is_decided_in_this_method": false, "net_moment_μB_per_formula_unit": 0.0, "formation_energy_with_spin_orbit_eV_per_atom": -2.89, "band_gap_with_spin_orbit_eV": 4.5, "dimensions_of_bonding": 3, "is_polar": false, "nearest_neighbours_Å": {"Sb–O": 1.99, "Gd–O": 2.27, "Sr–O": 2.53}, "neighbours": {"Sr": "8 O at 2.53 to 2.95 Å [2 more O at 3.36 Å]", "Gd": "6 O (4 at 2.27 and 2 at 2.28 Å) [GdO₆ octahedron]", "Sb": "6 O (4 at 1.99 and 2 at 2.00 Å) [SbO₆ octahedron]", "O1": "1 Sb at 1.99 Å, 1 Gd at 2.27 Å and 2 Sr at 2.53 and 2.65 Å", "O2": "1 Sb at 1.99 Å, 1 Gd at 2.27 Å and 3 Sr (1 at 2.55, 1 at 2.80 and 1 at 2.95 Å)", "O3": "1 Sb at 2.00 Å, 1 Gd at 2.28 Å and 3 Sr (1 at 2.55, 1 at 2.80 and 1 at 2.93 Å)"}, "shortest_distances_of_other_pairs_Å": {"Sr–Sb": 3.44, "Sr–Gd": 3.44}, "lowest_mixture_of_other_formulas": [{"formula": "Sr6Sb2O11", "space_group": "P1", "share_of_atoms": 0.633, "formation_energy_eV_per_atom": -2.655, "structure_is_by_analogy": true}, {"formula": "Gd3SbO7", "space_group": "Cmcm", "share_of_atoms": 0.367, "formation_energy_eV_per_atom": -3.157, "structure_is_from": "the Materials Project"}], "energy_above_that_mixture_meV_per_atom": -55}, "measured": ["Measured on Sr2GdSbO6 (tetragonal): density 6.42 g/cm³."], "structure": {"cell": {"a": 5.841, "b": 5.915, "c": 10.124, "beta": 124.95}, "sites": [["Sr", "4e", 0.2594, 0.0367, 0.7504], ["Gd", "2a", 0, 0, 0], ["Sb", "2d", 0.5, 0, 0.5], ["O", "4e", 0.1863, 0.0241, 0.2674], ["O", "4e", 0.27, 0.6962, 0.0414], ["O", "4e", 0.3525, 0.2275, 0.0449]], "relaxed_in": "r²SCAN", "before_relaxation": {"source": "a calculated one from the Open Quantum Materials Database", "space_group": "P2_1/c", "cell": {"a": 5.828, "b": 5.901, "c": 10.113, "beta": 124.98}, "sites": [["Sr", "4e", 0.2594, 0.0379, 0.7506], ["Gd", "2a", 0, 0, 0], ["Sb", "2d", 0.5, 0, 0.5], ["O", "4e", 0.1835, 0.0242, 0.2657], ["O", "4e", 0.2668, 0.6952, 0.0422], ["O", "4e", 0.3535, 0.2236, 0.0448]]}}, "notes_on_the_results": {"notes": ["The lowest orders that were compared lie within 1 meV per magnetic atom of each other, so in this method the crystal would order only below about 10 K, if at all, unless other pairs of spins couple more strongly.", "Through its 8 O, Sr shares faces with 1 Gd and 1 Sb, edges with 4 Sr, 2 Gd and 2 Sb, and corners with 6 Sr, 1 Gd and 1 Sb. Through its 6 O, Gd shares faces with 2 Sr, edges with 4 Sr, and corners with 2 Sr and 6 Sb. Through its 6 O, Sb shares faces with 2 Sr, edges with 4 Sr, and corners with 2 Sr and 6 Gd.", "The formation energy is relative to fcc Sr (ferromagnetic in r²SCAN, unlike the real metal; the moments lower that metal by about 8 meV per Sr atom), ferromagnetic hcp Gd, rhombohedral Sb and O₂ molecules.", "Learned potentials relaxed some other structures of this formula and put them higher, and DFT didn't calculate them, so one may still be lower. The nearest are in space groups Pn-3 and Fm-3m, and are estimated to lie about 20 and 55 meV per atom higher.", "The relaxed crystal is itself among the listed phases, one built by analogy with a form of Sr₂SmSbO₆.", "The magnetic order is undecided, since the lowest states are too close to rank with confidence.", "The gap depends on the order: in r²SCAN and on the same k-points, another state, with a net moment of 7.0 μB per formula unit, has a gap that is 0.17 eV narrower.", "The band gap is indirect, from the zone-boundary point k = (0.5, 0, 0) to Γ. The least direct gap lies at Γ. Here k is in the reciprocal axes of the conventional cell."]}, "run_times": {"relaxation_and_ground_state": ["r²SCAN single point, 4 runs (20 atoms, spin-polarised): from 14 s (32 k-points, light settings) to 26 s (36 k-points, light settings) on 4 vCPUs (AMD EPYC), summing to 81 s.", "r²SCAN single point, 9 runs (spin-polarised): from 9 s (20 atoms, 36 k-points, light settings) to 29 s (20 atoms, 150 k-points) on 16 vCPUs (AMD EPYC), summing to 2.5 min.", "r²SCAN relaxation (20 atoms, 36 k-points, spin-polarised, 5 steps): 13 s on 16 vCPUs (AMD EPYC).", "r²SCAN single point with band energies, 3 runs (20 atoms, spin-polarised): from 10 s (24 k-points, bands at 11 k-points) to 55 s (150 k-points, bands at 147 k-points) on 16 vCPUs (AMD EPYC), summing to 1.8 min.", "r²SCAN+SOC single point with band energies (20 atoms, 24 k-points, bands at 11 k-points): 79 s on 16 vCPUs (AMD EPYC).", "Together these used 98 vCPU-minutes."]}}